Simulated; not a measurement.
{"formula": "HgZn3Se4", "space_group": "Pmn2_1", "property": "band gap under pressure", "method": {"name": "r²SCAN+rVV10, from cells of slightly less and more volume with the shape and atoms relaxed, at 0 K", "program": "dft", "known_error": "In our tests of r²SCAN on nine mostly stiff crystals without moments, the gap's dE/d ln V was on average 1.0 eV from the measured one and its dE/dP 7 meV per GPa, though a soft crystal's error per GPa can be many times that."}, "notes": ["The slopes leave out spin–orbit coupling, which can change them.", "The remaining notes are on the crystal's structure and ground state.", "Without spin–orbit coupling, a narrow gap in r²SCAN+rVV10 of a compound of Sb, Te, Hg or Tl can be too wide as well as too narrow."], "structure": {"cell": {"a": 8.127, "b": 7.031, "c": 6.69}, "sites": [["Hg", "2a", 0, 0.1651, 0], ["Zn", "2a", 0, 0.8261, 0.4948], ["Zn", "4b", 0.2495, 0.3357, 0.4927], ["Se", "2a", 0, 0.161, 0.3953], ["Se", "2a", 0, 0.8109, 0.86], ["Se", "4b", 0.2364, 0.6579, 0.3583]], "relaxed_in": "r²SCAN+rVV10", "starting_structure": "a calculated one from the Alexandria database"}, "values": {"gap_slope_with_pressure_meV_per_GPa": 48.8, "gap_slope_with_log_volume_eV": -3.1, "least_direct_gap_slope_with_log_volume_eV": -3.1, "hydrostatic_bulk_modulus_GPa": 63.6}, "ground_state": {"method": "r²SCAN+rVV10", "program": "dft", "energy_above_hull_meV_per_atom": 15, "band_gap_eV": 1.12, "band_gap_with_spin_orbit_eV": 1.02, "magnetic_order": "none"}, "notes_on_the_results": {"notes": ["With 2% less and more volume (steps of 0.02 in ln V), and the shape and atoms relaxed, the pressure changes by +1.33 and −1.21 GPa, which is a bulk modulus of 63.6 GPa. Each 1% of volume changes a by 0.36%, b by 0.35% and c by 0.29%.", "The r²SCAN+rVV10 gap changes by +62 meV when squeezed and by −62 meV when stretched, so dE/d ln V is −3.10 eV and dE/dP is 48.8 meV per GPa.", "The gap stays direct, so the least direct gap has nearly the same slope."]}, "run_times": {"this_property": ["r²SCAN+rVV10 relaxation in a fixed cell, 6 runs (16 atoms, 96 k-points): from 19 s (1 step) to 59 s (5 steps) on 16 vCPUs (AMD EPYC), summing to 4.0 min.", "r²SCAN+rVV10 single point with band energies, 3 runs (16 atoms, 36 k-points): from 15 s (bands at 30 k-points) to 22 s (bands at 46 k-points) on 16 vCPUs (AMD EPYC), summing to 55 s.", "Together these used 78 vCPU-minutes."]}}